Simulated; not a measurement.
{"formula": "ZrS", "space_group": "P4/nmm", "property": "optical response and colour of a metal", "method": {"name": "r²SCAN", "program": "dft", "known_error": "In our tests on 21 metals, its reflectance near 633 nm missed the measured one by 4 percentage points in the median, but by 19 to 28 in copper, TiN and AuAl₂, and in an earlier test by 38 in VN."}, "notes": ["The spectrum is that of independent particles, without local fields or spin–orbit coupling. The free electrons' damping isn't calculated, but taken as 0.1 eV. The transitions between bands are smeared by 0.1 eV, and their lifetimes, which would smooth peaks and dips, are left out.", "The lowest plasmon is taken as the first energy at which ε₁ rises through zero with an ε₂ under 2, or under 5 if that zero is sharp. The strongest peak of energy loss can lie far higher."], "values": {"unscreened_plasma_energy_of_free_electrons_eV": 5.85, "least_unscreened_plasma_energy_over_polarisations_eV": 2.69, "polarisation_of_plasmon_and_onset": "across c", "lowest_plasmon_eV": 3.57, "interband_onset_eV": null, "width_of_clear_window_above_plasmon_eV": 0.0, "reflectance_percent": {"450 nm": 53, "550 nm": 61, "633 nm": 61, "650 nm": 61}, "permittivity_at_633_nm": {"ε1": -6.2, "ε2": 13}, "interband_ε2": {"0.5 eV": 12, "0.75 eV": 12, "1 eV": 16, "1.25 eV": 22, "1.5 eV": 19, "2 eV": 12, "3 eV": 6.6, "5 eV": 5.0}, "plasmonic_quality_−ε1/ε2_at_633_nm": 0.48, "colour_CIELAB": {"L*": 82, "a*": -2, "b*": 6, "C*": 7}, "sunlight_absorbed_by_an_opaque_piece_percent": 39, "daylight_through_a_10_nm_film_percent": 32, "width_of_hyperbolic_range_eV": 0.0, "absorption_of_a_small_sphere_in_water_um2_per_um3": {"400 to 700 nm": 26, "700 to 1350 nm": 4.5}, "mean_interband_ε2_from_800_to_2500_nm": 17}, "structure": {"origin_choice": 2, "cell": {"a": 3.602, "c": 5.552}, "sites": [["Zr", "2c", 0.25, 0.25, 0.1861], ["S", "2c", 0.25, 0.25, 0.7036]], "relaxed_in": "r²SCAN", "starting_structure": "a calculated one from the Materials Project"}, "ground_state": {"method": "r²SCAN", "program": "dft", "energy_above_hull_meV_per_atom": 197, "magnetic_order": "none"}, "notes_on_the_results": {"notes": ["A reflectance is a flat surface's at normal incidence, and the colour is that of its mirror reflection in daylight. They and ε are means over polarisations. The film is free-standing, and the sunlight is AM1.5G. The sphere is far smaller than the wavelength, and a value for a range is a mean over photon energy.", "The crystal is so anisotropic that the film is calculated from the whole tensor of ε, and not from its mean. The film's value is the daylight that passes through flat grains which are much wider than the wavelength, averaged over all their orientations, for unpolarised light that falls face on. A single crystal 10 nm thick would pass 29 to 36%, depending on its orientation. A film whose grains are far smaller than its thickness would pass 33%, by Bruggeman's effective medium. We haven't tested either model of the grains against a measured film, and grains of a size between them can give a value outside both.", "The free electrons' plasma energy is 5.85 eV (6.9 across c and 2.7 along c). The plasmon is given for light polarised across c, where the crystal conducts best. With the transitions between bands, the lowest plasmon lies at 3.57 eV, where that polarisation's ε₁ rises through zero and ε₂, with the free electrons' part, is 2.4. With such a loss a zero counts only if its width is under a fifth of its energy, and this one's is 0.62 eV. By axis, the lowest plasmons are: 3.57 eV across c and none under 8 eV (a zero at 0.60 eV is too damped) along c.", "Up to 8 eV, the mean ε₂ of the transitions between bands has a local peak of 22 at 1.2 eV. For light polarised across c, the ε₂ of the transitions between bands is already over 1 at 0.3 eV, the lowest energy that is looked at, so no onset is given. It is over 1 at the plasmon, so no clear window, in which it would stay under 1, opens there.", "At 633 nm, by axis, ε is −13 + 13i across c and 8.5 + 12i along c. Depending on the polarisation, it reflects 72% across c and 39% along c, a contrast of 32 points by the unrounded values.", "Between 0.5 and 5 eV, a small sphere of it in water absorbs with its most prominent peak at 3.32 eV, where its cross-section for each volume is 75 μm² per μm³ and ε is −2.3 + 3.0i for the polarisation that absorbs most. The sphere's plasmon needs ε₁ near −3.5 and a small ε₂.", "From 0.60 eV to 3.56 eV, ε₁ is negative for one polarisation and positive for another, and that is the widest of several such stretches. But to count as hyperbolic it has to be larger in size than ε₂ in both, and no such range is 0.05 eV wide. Within that stretch it comes nearest at 1.58 eV, where ε is −19 + 21i across c and 11 + 12i along c.", "The remaining notes are on the crystal's structure and ground state.", "The crystal lies 197 meV per atom above another structure of this formula, one built by analogy with a form of HfS, in space group P-6m2."]}, "run_times": {"this_property": ["r²SCAN single point with independent-particle optics (4 atoms, 810 k-points, 32 empty bands): 2.6 min on 4 vCPUs (AMD EPYC)."]}}